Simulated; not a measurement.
{"formula": "Sr3Fe2IrO9", "space_group": "P-3m1", "property": "magnetic ground state among collinear orders", "method": {"name": "r²SCAN+U (U = 2.5 eV on Fe)", "program": "dft", "known_error": "On oxides and halides with a U in our tests, it told rightly whether a magnet has a net moment or is an antiferromagnet in 158 of 184, missed measured ordered moments by 0.3 μB on average, and gave an order to 10 of 11 that really have none. Its competing phases and elements may have used any of our builds. Put on one zero, their energies agreed within 0.13 meV per atom in nine of ten, but about one magnetic run in fifty ended in another state."}, "notes": ["The moments are spins alone, and a site's is that within a sphere whose radius is about 0.4 of its atom's shortest bond. That holds only a third to three quarters of a 4d or 5d ion's spin.", "A label such as O2 counts that element's sites, in the structure's order.", "The values with spin–orbit coupling rest on a further run, with no atom moved and the spins started along c. All the others leave it out.", "The magnetic orders were compared without spin–orbit coupling, which is strong on Ir, and can change which is lowest."], "caution": "Some of these results are doubtful; see the notes after them.", "structure": {"cell": {"a": 5.574, "c": 6.841}, "sites": [["Sr", "1a", 0, 0, 0], ["Sr", "2d", "1/3", "2/3", 0.3279], ["Fe", "2d", "1/3", "2/3", 0.8506], ["Ir", "1b", 0, 0, 0.5], ["O", "3e", 0.5, 0, 0], ["O", "6i", 0.1634, 0.8366, 0.6612]], "relaxed_in": "r²SCAN+U (U = 2.5 eV on Fe)", "starting_structure": "a calculated one from the Alexandria database"}, "values": {"magnetic_order": "antiferromagnetic", "kind_of_order_is_decided_in_this_method": true, "net_moment_μB_per_formula_unit": 0.0, "site_moments_μB": {"Fe": [3.82, -3.82], "Ir": [1.19, -1.19], "O2": [0.23, -0.23]}, "with_spin_orbit": {"sizes_of_spin_moments_μB": {"Fe": 3.82, "Ir": 1.12, "O": {"from": 0.0, "to": 0.22}}}, "without_it_on_the_same_k_points": {"sizes_of_spin_moments_μB": {"Fe": 3.82, "Ir": 1.19, "O": {"from": 0.0, "to": 0.23}}}, "list_of_orders": [{"order": "the ground state's order (spins opposed in all of the Fe–Fe pairs at 3.86 Å and none of the Fe–Ir pairs at 3.97 Å)", "energy_meV_per_magnetic_atom": -142}, {"order": "spins opposed in all of the Fe–Fe pairs at 3.86 Å and half of the Fe–Ir pairs at 3.97 Å", "energy_meV_per_magnetic_atom": -140}, {"order": "spins opposed in all of the Fe–Fe pairs at 3.86 Å and all of the Fe–Ir pairs at 3.97 Å", "energy_meV_per_magnetic_atom": -113}, {"order": "parallel spins", "energy_meV_per_magnetic_atom": 0}, {"order": "Fe opposed to Ir (spins opposed in none of the Fe–Fe pairs at 3.86 Å and all of the Fe–Ir pairs at 3.97 Å)", "energy_meV_per_magnetic_atom": 6.6}]}, "ground_state": {"method": "r²SCAN+U", "program": "dft", "energy_above_hull_meV_per_atom": 0}, "notes_on_the_results": {"notes": ["By their coarse meshes of k-points, the list's energies can be several meV off.", "Spins are opposed in all of the Fe–Fe pairs at 3.81 Å and in none of the Fe–Ir pairs at 4.01 Å. The spins form (001) layers 2.0 to 2.4 Å apart, three up and three down. The pairs that O bridges at over 140° are Fe–O–Fe at 3.81 Å (180°), all opposed; and Fe–O–Ir at 4.01 Å (177°), all parallel.", "This is the lowest state found from 15 collinear starts. The list's distances and energies, per Fe or Ir atom, are from rougher runs with fewer k-points, on the structure relaxed from parallel spins. With the two compared states relaxed and with the full k-points, this state lies 163 meV per Fe or Ir atom below parallel spins. The list leaves out further states, from −101 up. In the list, the states at 0 and +6.6 are metals.", "The crystal has moments on Ir, which has no U, and in our tests on such compounds the gap in r²SCAN+U was typically a third of HSE06's."]}}